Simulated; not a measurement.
{"formula": "SiPF", "space_group": "R3m", "property": "relaxed structure and formation energy", "method": {"name": "r²SCAN+rVV10", "program": "dft", "known_error": "On layered crystals in our tests, it missed measured formation enthalpies by 0.08 eV per atom and volumes by 1.9% on average; but in 131 F-rich crystals, r²SCAN+rVV10, mostly without a U, made every volume smaller than the measured one, by 6% on average. Its competing phases and elements may have used any of our builds. Put on one zero, their energies agreed within 0.13 meV per atom in nine of ten, but about one magnetic run in fifty ended in another state."}, "notes": ["A learned potential took the relaxation's first steps, and DFT finished it. No distortion of lower symmetry was looked for, except any that an order of spins or orbitals brings, so the crystal may be unstable against one.", "The hull is built from a list of measured and predicted phases of these elements, in the same method. Most of those were relaxed by a learned potential and then loosely by DFT, which in a few left the potential's cell as it was.", "Our list of phases has no other structure of this formula, so none was compared.", "The gap in r²SCAN+rVV10 is typically 20 to 30% too narrow, by our tests."], "values": {"formation_energy_eV_per_atom": -1.437, "energy_above_hull_meV_per_atom": 81, "cohesive_energy_eV_per_atom": 4.52, "band_gap_eV": 2.82, "gap_is_direct": false, "least_direct_gap_eV": 2.96, "density_g_per_cm3": 2.27, "volume_Å3_per_atom": 19.01, "magnetic_order": "none", "dimensions_of_bonding": 2, "is_polar": true, "nearest_neighbours_Å": {"Si–F": 1.6, "Si–P": 2.24}, "neighbours": {"Si": "1 F at 1.60 Å and 3 P at 2.24 Å [SiFP₃ tetrahedron, angles 103 to 115°]", "P": "3 Si at 2.24 Å", "F": "1 Si at 1.60 Å"}, "shortest_distances_of_other_pairs_Å": {"Si–Si": 3.51}, "lowest_mixture_of_other_formulas": [{"formula": "SiF4", "space_group": "I-43m", "share_of_atoms": 0.417, "formation_energy_eV_per_atom": -3.401, "structure_is_from": "the Materials Project"}, {"formula": "SiP", "space_group": "Cmc2_1", "share_of_atoms": 0.333, "formation_energy_eV_per_atom": -0.172, "structure_is_from": "the Materials Project"}, {"formula": "SiP2", "space_group": "Pa-3", "share_of_atoms": 0.25, "formation_energy_eV_per_atom": -0.172, "structure_is_from": "the Materials Project"}], "energy_above_that_mixture_meV_per_atom": 81}, "structure": {"cell": {"a": 3.515, "c": 15.992}, "sites": [["Si", "3a", 0, 0, 0], ["P", "3a", 0, 0, 0.3924], ["F", "3a", 0, 0, 0.9001]], "relaxed_in": "r²SCAN+rVV10", "before_relaxation": {"source": "a calculated one from the Alexandria database", "space_group": "R3m", "cell": {"a": 3.536, "c": 17.446}, "sites": [["Si", "3a", 0, 0, 0], ["P", "3a", 0, 0, 0.3886], ["F", "3a", 0, 0, 0.9071]]}}, "notes_on_the_results": {"notes": ["Through its 3 P and 1 F, Si shares corners with 6 Si (Si–P–Si 103°).", "The strongest bonds, judged by their lengths, form layers, and the shortest contact between those is P–F at 3.45 Å.", "The formation energy is relative to diamond Si, black P (measured enthalpies usually start from red P or else from white P, which lies higher) and F₂ molecules.", "No moments survive from a start with parallel spins.", "The band gap is indirect, from Γ to the zone-boundary point k = (0, 0.5, 1). The least direct gap lies at the zone-boundary point k = (0, 0.5, 1). Here k is in the reciprocal axes of the conventional cell."]}, "run_times": {"relaxation_and_ground_state": ["The learned potential PET-MAD, first guess at the structure, which DFT may not use (3 atoms): 10 s on 4 vCPUs (AMD EPYC).", "r²SCAN+rVV10 single point (3 atoms, 196 k-points, spin-polarised): 6 s on 4 vCPUs (AMD EPYC).", "r²SCAN+rVV10 relaxation, 2 runs (3 atoms): 8 s (196 k-points, 8 steps) and 12 s (864 k-points, 5 steps) on 4 vCPUs (AMD EPYC).", "r²SCAN+rVV10 single point with band energies, 2 runs (3 atoms, 196 k-points): 4 s (bands at 17 k-points) and 5 s (bands at 98 k-points) on 4 vCPUs (AMD EPYC).", "Together these used 3.0 vCPU-minutes."]}}